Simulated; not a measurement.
{"formula": "RbLiPu2Se4", "space_group": "Cmcm", "property": "relaxed structure and formation energy", "method": {"name": "r²SCAN+rVV10", "program": "dft", "known_error": "On compounds of Pa to Cm in our tests, with or without rVV10, it missed over 50 measured formation enthalpies by 0.07 to 0.08 eV per atom and 147 volumes by 2.2% on average."}, "notes": ["A learned potential took the relaxation's first steps, and DFT finished it. No distortion of lower symmetry was looked for, except any that an order of spins or orbitals brings, so the crystal may be unstable against one.", "The values with spin–orbit coupling rest on a further run, with no atom moved and the spins started along c. All the others leave it out. With Pa to Cm we haven't tested the coupling's effect on the formation energy against measurement, and it can differ much between functionals and between programs.", "The hull is built from a list of measured and predicted phases of these elements, in the same method. Most of those were relaxed by a learned potential and then loosely by DFT, which in a few left the potential's cell as it was.", "In our tests the cohesive energies of Th to Cm missed by up to 1 eV per atom.", "The density takes Pu's mass number as 244.", "A label such as Se1 counts that element's sites, in the structure's order.", "The formation energy is relative to bcc Rb, bcc Li, distorted δ-Pu (not its usual form, antiferromagnetic in r²SCAN+rVV10, unlike the real metal) and trigonal Se.", "Our list of phases has no other structure of this formula, so none was compared.", "A partly filled 5f shell has several states in r²SCAN, and a calculation can end in one that is up to 0.1 eV per atom above the lowest, with another gap and another ranking of the magnetic orders.", "The moments on plutonium are the spins alone, without the orbital moment, which opposes the spin and is usually as large or larger. The real moments on plutonium, and their order, may be quite different, or they may vanish. With five 5f electrons plutonium's real moment is about 1 μB at most, and with six it is zero, so a larger spin here doesn't mean a larger real moment.", "Plutonium has no stable isotope, so this crystal is radioactive.", "r²SCAN+rVV10 can choose the wrong magnetic order, or give one to a crystal that really has none."], "caution": "Some of these results are doubtful; see the notes after them.", "values": {"formation_energy_eV_per_atom": -1.78, "energy_above_hull_meV_per_atom": 0, "cohesive_energy_eV_per_atom": 4.36, "band_gap_eV": 0.69, "gap_is_direct": true, "least_direct_gap_eV": 0.69, "density_g_per_cm3": 6.64, "volume_Å3_per_atom": 28.03, "magnetic_order": "antiferromagnetic", "kind_of_order_is_decided_in_this_method": false, "net_moment_μB_per_formula_unit": 0.0, "formation_energy_with_spin_orbit_eV_per_atom": -1.756, "band_gap_with_spin_orbit_eV": 0.6, "dimensions_of_bonding": 3, "is_polar": false, "nearest_neighbours_Å": {"Li–Se": 2.49, "Pu–Se": 2.91, "Rb–Se": 3.38}, "neighbours": {"Rb": "8 Se (2 at 3.38, 4 at 3.51 and 2 at 3.99 Å) and 3 Li (2 at 3.88 and 1 at 3.93 Å) [1 more Se at 4.55 Å]", "Li": "4 Se (2 at 2.49 and 2 at 2.50 Å) [LiSe₄ tetrahedron, angles 107 to 117°]", "Pu": "6 Se (4 at 2.91 and 2 at 2.98 Å) [PuSe₆ octahedron, angles 83 to 95°]", "Se1": "4 Pu at 2.98 Å and 2 Rb at 3.99 Å", "Se2": "2 Li at 2.50 Å (117° apart), 2 Pu at 2.91 Å and 2 Rb at 3.38 Å", "Se3": "1 Li at 2.49 Å, 3 Pu at 2.91 Å and 2 Rb at 3.51 Å"}, "shortest_distances_of_other_pairs_Å": {"Li–Pu": 3.54}, "lowest_mixture_of_other_formulas": [{"formula": "RbPuSe2", "space_group": "R-3m", "share_of_atoms": 0.5, "formation_energy_eV_per_atom": -1.82, "structure_is_by_analogy": true}, {"formula": "Pu2Se3", "space_group": "Pnma", "share_of_atoms": 0.312, "formation_energy_eV_per_atom": -1.929, "structure_is_from": "the Materials Project"}, {"formula": "Li2Se", "space_group": "Fm-3m", "share_of_atoms": 0.188, "formation_energy_eV_per_atom": -1.42, "structure_is_from": "the Materials Project"}], "energy_above_that_mixture_meV_per_atom": -1}, "structure": {"cell": {"a": 4.27, "b": 14.361, "c": 14.63}, "sites": [["Rb", "4c", 0, 0.1104, 0.25], ["Li", "4c", 0, 0.8364, 0.25], ["Pu", "8f", 0, 0.3682, 0.0596], ["Se", "4a", 0, 0, 0], ["Se", "4c", 0, 0.4275, 0.25], ["Se", "8f", 0, 0.2598, 0.6086]], "relaxed_in": "r²SCAN+rVV10", "before_relaxation": {"source": "a calculated one from the Alexandria database", "space_group": "Cmcm", "cell": {"a": 4.274, "b": 14.249, "c": 14.695}, "sites": [["Rb", "4c", 0, 0.1078, 0.25], ["Li", "4c", 0, 0.8335, 0.25], ["Pu", "8f", 0, 0.3673, 0.0596], ["Se", "4a", 0, 0, 0], ["Se", "4c", 0, 0.4227, 0.25], ["Se", "8f", 0, 0.2606, 0.6062]]}}, "notes_on_the_results": {"notes": ["Through its 4 Se, Li shares edges with 4 Pu, and corners with 2 Li (Li–Se–Li 117°) and 2 Pu. Through its 6 Se, Pu shares edges with 2 Li and 5 Pu, and corners with 1 Li and 3 Pu (Pu–Se–Pu 146 to 180°). That count leaves out Rb.", "The magnetic order is undecided, since the lowest states are too close to rank with confidence.", "The gap depends on the order: in r²SCAN+rVV10 and on the same k-points, another state, with a net moment of 10.0 μB per formula unit, has a gap that is 0.47 eV narrower.", "Its gap is called direct or indirect in the zone of the magnetic cell, which is twice as large as the crystal's primitive cell and folds its bands. r²SCAN puts the filled 5f levels of plutonium too high and the empty ones too low, so the real gap may be much wider than r²SCAN's.", "Spin–orbit coupling changes the gap by at most a third, and on average narrows the direct gaps by under a third of the least one, so the bands are taken not to be inverted by it. Its band edges weren't searched for again with spin–orbit coupling, so its gap with that may be too wide."]}, "run_times": {"relaxation_and_ground_state": ["The learned potential PET-OMat, first guess at the structure, which DFT may not use (16 atoms): 8 s on 4 vCPUs (AMD EPYC).", "r²SCAN+rVV10 single point (16 atoms, 24 k-points, spin-polarised): 4.8 min on 4 vCPUs (Intel Xeon).", "r²SCAN+rVV10 single point, 17 runs (spin-polarised): from 38 s (16 atoms, 48 k-points, light settings) to 2.8 min (32 atoms, 24 k-points, light settings) on 16 vCPUs (Intel Xeon), summing to 29 min.", "r²SCAN+rVV10 relaxation (16 atoms, 96 k-points, spin-polarised, 6 steps): 6.0 min on 16 vCPUs (Intel Xeon).", "r²SCAN+rVV10 single point with band energies, 3 runs (32 atoms, spin-polarised): from 3.5 min (48 k-points, bands at 17 k-points) to 7.6 min (48 k-points, bands at 62 k-points) on 16 vCPUs (Intel Xeon), summing to 15 min.", "r²SCAN+rVV10+SOC single point with band energies (32 atoms, 12 k-points, bands at 10 k-points): 54 min on 16 vCPUs (Intel Xeon).", "Together these used 28 vCPU-hours."]}}